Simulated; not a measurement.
{"formula": "ZrSiO4", "space_group": "I4_1/amd", "property": "the elastic constants, and the bulk, shear and Young's moduli", "method": {"name": "small strains, starting from the crystal as relaxed in r²SCAN+D4", "program": "our DFT code", "run_in": "r²SCAN+D4", "as_run": ["Our DFT code strained the relaxed crystal, in r²SCAN+D4."], "in_general": "The cell is strained slightly along each independent direction, its atoms are relaxed, and the elastic constants are read from the stresses, in the ground state's own method and magnetic order. The moduli are Hill's means for a dense polycrystal at 0 K. They say how a perfect crystal gives at first, and nothing of when it yields or breaks. Our DFT code, VASP or ABINIT gives the forces and stresses, and our own scripts fit the constants to them. Outside our DFT code they also relax the atoms, and they correct VASP's stress for its cutoff."}, "notes": ["Our DFT code strained the relaxed crystal, in r²SCAN+D4."], "structure": {"origin_choice": 2, "cell": {"a": 6.61, "c": 5.981}, "sites": [["Zr", "4a", 0, 0.75, 0.125], ["Si", "4b", 0, 0.25, 0.375], ["O", "16h", 0, 0.0658, 0.1958]], "relaxed_in": "r²SCAN+D4", "starting_structure": "a measured one from the Crystallography Open Database"}, "values": {"bulk_modulus_in_GPa": 229, "shear_modulus_in_GPa": 108, "Young's_modulus_in_GPa": 279}, "notes_on_the_results": {"notes": ["Elastic constants in GPa (atoms relaxed under strains of about 1%, x along a and y in the plane of a and b): C₁₁ = 426, C₁₂ = 67.3, C₁₃ = 155, C₃₃ = 484, C₄₄ = 111, C₆₆ = 48.9.", "A polycrystal, by Hill's mean: bulk modulus 229 GPa, shear modulus 108 GPa, Young's modulus 279 GPa, Poisson's ratio 0.30.", "A scan of these strained cells with the program dftd4 found no sharp step in D4."]}, "run_times": {"this_calculation": ["Our DFT code, r²SCAN+D4 relaxation in a fixed cell for the elastic constants, 2 runs (12 atoms, 144 k-points): 94 s (6 steps) and 99 s (7 steps) on 16 vCPUs (Intel Xeon).", "Our DFT code, r²SCAN+D4 relaxation in a fixed cell for the elastic constants, 3 runs (12 atoms, 144 k-points): from 10 s (3 steps) to 23 s (4 steps) on 4 vCPUs, summing to 53 s.", "dftd4, D4 dispersion coefficients under strain (12 atoms): 2 s on 4 vCPUs (AMD EPYC).", "Together these used 55 vCPU-minutes."]}}